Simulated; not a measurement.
{"formula": "Gd2TiO5", "space_group": "Pnma", "property": "refractive index and optical absorption", "method": {"name": "r²SCAN by independent particles, moved to HSE06's gap, without excitons, local fields, phonons or spin–orbit coupling", "program": "dft", "known_error": "We have no test on magnets, and in our tests on 54 other crystals with direct gaps over 1.2 eV, it missed the refractive index measured below the gap by 3% on average."}, "notes": ["In a magnet one shift for all transitions is crude, and those within an ion's own shell, which colour many such crystals, are missing. r²SCAN misplaces the f levels of Gd, so the transitions from or to them are unreliable.", "The onsets share the error of HSE06's gap. In our tests on 35 oxides of early transition metals to which it gave over 4 eV, HSE06's gap was always wider than the measured one, mostly an edge of absorption, by 1.0 eV on average.", "The remaining notes are on the crystal's structure and ground state.", "In a wide-gap oxide of Ti, V, Nb, Ta, Mo or W, the gap in r²SCAN is typically 0 to 15% below the measured edge of absorption, by our tests.", "r²SCAN can choose the wrong magnetic order, or give one to a crystal that really has none."], "caution": "The crystal's structure or ground state is in some doubt; see the notes after the results.", "structure": {"cell": {"a": 10.485, "b": 3.744, "c": 11.337}, "sites": [["Gd", "4c", 0.1118, 0.25, 0.2222], ["Gd", "4c", 0.1368, 0.25, 0.5562], ["Ti", "4c", 0.1769, 0.25, 0.8792], ["O", "4c", 0.0121, 0.25, 0.8448], ["O", "4c", 0.224, 0.25, 0.0405], ["O", "4c", 0.26, 0.25, 0.73], ["O", "4c", 0.2653, 0.25, 0.3819], ["O", "4c", 0.4932, 0.25, 0.1046]], "relaxed_in": "r²SCAN", "starting_structure": "a calculated one from the Materials Project"}, "values": {"refractive_index_at_long_wavelengths": 2.01, "electronic_permittivity": 4.05, "refractive_index_at_589_nm": 2.05, "refractive_index_at_589_nm_by_polarisation": {"along a": 2.05, "along b": 2.04, "along c": 2.06}, "birefringence_at_long_wavelengths": 0.016, "birefringence_at_589_nm": 0.017, "abbe_number": 37, "onset_of_direct_absorption_at_1_per_μm_eV": 5.28, "onset_above_band_gap_eV": 0.13, "onset_of_direct_absorption_at_10_per_μm_eV": 5.51, "direct_absorption_at_589_nm_per_μm": 0, "efficiency_of_an_ideal_solar_cell_0.5_μm_thick_by_direct_absorption_percent": 0.0}, "ground_state": {"method": "r²SCAN", "program": "dft", "energy_above_hull_meV_per_atom": 0, "magnetic_order": "antiferromagnetic", "kind_of_order_is_decided_in_this_method": false}, "notes_on_the_results": {"notes": ["Every transition is moved up by 1.35 eV, which makes the least direct gap 5.25 eV, as in HSE06. The band gap in HSE06 is 5.14 eV, and without phonons nothing is absorbed between the two.", "The transition across r²SCAN's least direct gap, at Γ, is weak: its Kane energy 2|p|²/m is 0.37 eV, as a mean over polarisations (0.00 along a, 0.08 along b and 1.0 along c). Several states lie at each end, and the Kane energy is summed over those at one end. The first transition at that point whose mean Kane energy is 1 eV or more lies 1.08 eV higher.", "Some polarisation reaches 1 per μm at 5.26 eV, and at 5.53 eV all of them do, a spread of 0.27 eV. By axis, it is first reached at 5.53 eV along a, 5.30 eV along b and 5.26 eV along c.", "Up to 12 eV, the mean ε₂, smoothed, has peaks of 1.9 at 5.8 eV, 5.4 at 8.7 eV, 5.8 at 9.6 eV and 4.7 at 10.9 eV.", "The remaining notes are on the crystal's structure and ground state.", "Learned potentials relaxed some other structures of this formula and put them higher, and DFT didn't calculate them, so one may still be lower.", "The magnetic order is undecided, since the lowest states are too close to rank with confidence.", "The gap depends on the order: in r²SCAN and on the same k-points, another state, with a net moment of 3.5 μB per formula unit, has a gap that is 0.05 eV narrower."]}, "run_times": {"this_property": ["HSE06 single point with band energies (32 atoms, 12 k-points, bands at 2 k-points, spin-polarised): 9.8 min on 16 vCPUs (AMD EPYC).", "r²SCAN single point with independent-particle optics, 2 runs (32 atoms, 90 k-points, spin-polarised): 3.1 min (1 k-point for the optics, 171 empty bands) and 53 min (212 empty bands) on 16 vCPUs (AMD EPYC).", "Together these used 18 vCPU-hours."]}}